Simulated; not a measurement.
{"formula": "ReSi2O3(PO4)3", "space_group": "P-1", "property": "band gap", "method": {"name": "HSE06, without phonons or spin–orbit coupling, but for the values that name the coupling", "program": "dft", "known_error": "In our tests on 25 oxides of early transition metals to which it gave 2 to 4 eV, HSE06 missed the measured gap, mostly an edge of absorption, by 0.4 eV on average, and was usually too wide."}, "notes": ["The change that spin–orbit coupling makes to the gap is from HSE06 made self-consistent with it.", "Coordinates of k are in the reciprocal axes of the conventional cell."], "values": {"band_gap_eV": 3.74, "gap_type": "indirect, but nearly direct", "valence_top_at": "zone-boundary point k = (0, 0, 0.5)", "conduction_bottom_at": "zone-boundary point k = (0, 0.5, 0.5)", "least_direct_gap_eV": 3.77, "least_direct_gap_at": "zone-boundary point k = (0, 0, 0.5)", "band_gap_with_spin_orbit_eV": 3.67, "least_direct_gap_with_spin_orbit_eV": 3.69}, "structure": {"cell": {"a": 7.896, "b": 7.896, "c": 10.906, "alpha": 73.05, "beta": 84.97, "gamma": 60.1}, "sites": [["Re", "2i", 0.2294, 0.9707, 0.9245], ["Si", "2i", 0.1615, 0.179, 0.4735], ["Si", "2i", 0.4841, 0.5685, 0.3472], ["P", "2i", 0.0847, 0.6218, 0.3272], ["P", "2i", 0.1646, 0.8175, 0.674], ["P", "2i", 0.4768, 0.0685, 0.6715], ["O", "1a", 0, 0, 0], ["O", "1h", 0.5, 0.5, 0.5], ["O", "2i", 0.0283, 0.1432, 0.3748], ["O", "2i", 0.0391, 0.7362, 0.4285], ["O", "2i", 0.0439, 0.2517, 0.7953], ["O", "2i", 0.0749, 0.4279, 0.3772], ["O", "2i", 0.1374, 0.8744, 0.7973], ["O", "2i", 0.2561, 0.9219, 0.572], ["O", "2i", 0.2798, 0.0983, 0.0021], ["O", "2i", 0.3009, 0.5665, 0.2933], ["O", "2i", 0.3029, 0.2157, 0.5735], ["O", "2i", 0.3164, 0.5824, 0.7061], ["O", "2i", 0.3596, 0.097, 0.3767], ["O", "2i", 0.3773, 0.726, 0.009], ["O", "2i", 0.4221, 0.9636, 0.7968], ["O", "2i", 0.4506, 0.7988, 0.2925]], "relaxed_in": "r²SCAN", "starting_structure": "a calculated one from the Materials Project"}, "ground_state": {"method": "r²SCAN", "program": "dft", "energy_above_hull_meV_per_atom": 0, "band_gap_eV": 2.62, "band_gap_with_spin_orbit_eV": 2.54, "magnetic_order": "none"}, "run_times": {"this_property": ["HSE06 single point with band energies (42 atoms, 18 k-points, bands at 6 k-points): 40 s on 32 vCPUs (AMD EPYC).", "HSE06 single point with band energies (42 atoms, 12 k-points, bands at 2 k-points): 1.7 min on 16 vCPUs (AMD EPYC).", "HSE06+SOC single point with band energies (42 atoms, 12 k-points, bands at 2 k-points): 9.2 min on 8 vCPUs (AMD EPYC).", "Together these used 2.0 vCPU-hours."]}}